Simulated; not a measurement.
{"material": "amorphous Dy₂O₃ on GaN", "family": "amorphous insulators on GaN and silicon carbide", "design": {"channel": "GaN", "host": "Dy", "guest": null, "share": 0.3, "nitrogen": 0}, "what": "one periodic stack of amorphous Dy₂O₃ and GaN(0001), with two interfaces", "formula": "Dy40Ga120H18N120O69", "method": "Quenched from the melt with the learned potential PET-MAD, and partly relaxed in r²SCAN (our DFT code) with the channel's inner planes held. The barriers use this stack's line-up, HSE06 edges for the channel, and dielectric-dependent PBE0 edges for the vibrating glass. The channel is two mirrored halves, whose backs are capped with hydrogen and face each other across a gap.", "check_against_measurements": {"summary": "Barriers for holes were compared with 18 photoemission values from three groups, mostly of simple oxides on GaN. A change of insulator within one group's values was 0.63 eV off, against 1.03 eV for predicting no change, but among the metal oxides alone it was hardly better than predicting no change. Barriers for electrons failed the same check (1.6 eV off, no better than no change), and oxynitrides, the interface's own dipole and the other properties are unchecked.", "properties": {"barrier for holes": {"bar": "missed, with an error in a change of 0.63 eV, where 0.5 was allowed and predicting no change gives 1.03", "least_change_taken_as_resolved": "0.65 eV"}}, "failed": {"barrier for electrons": "an error in a change of 1.63 eV, against a bar of 0.50 and 1.60 for predicting no change"}}, "known_limit": "Against 12 measured cases on GaN and SiC, ten of this method's conduction edges were within about 0.8 eV, as often high as low. MgO's was about 3 eV too low, and that of an oxide of Al and Ti 1.5 eV too high. So a change in the barrier for electrons between insulators was no better than predicting none. Where our DFT code holds a lanthanide's 4f shell in the core, it uses pslibrary's PAW files with an added f projector. That projector was set by agreement with VASP, so a repeat in VASP isn't wholly independent.", "caveats": ["The learned potential treated Dy as Y. DFT has Dy with its 4f shell in the core, so the edges leave out any 4f levels.", "By our own rule, a cell is partly crystallised if its cations' strongest Bragg peak is over half a perfect crystal's. Glassy ones have 0.15 to 0.4 of it, and some lie between.", "The hybrid's gaps of these glasses can miss those of real films by about 2 eV either way. Silica's is 9.9 eV against a measured 8.9 (Afanas'ev and Stesmans, 2000), and MgO's barriers on GaN are 2.3 eV for holes and 0.1 for electrons, against a measured 1.2 and 2.8 (Supardan and colleagues, 2019)."], "quench_ps": 13.8, "partly_crystallised": false, "strongest_bragg_peak_of_the_cations": 0.372, "barriers_ev": {"electrons": 1.349, "holes": 0.906}, "r2scan_gap_at_one_k_point_ev": 2.165, "largest_force_left_ev_angstrom": 0.115, "structure_from_learned_potential": {"lattice_angstrom": [[9.567, 5.524, 0.0], [-9.567, 5.524, 0.0], [0.0, 0.0, 45.944]], "sites_fractional": [["Ga", 0.0031, 0.5071, 0.6122], ["Ga", 0.1604, 0.8337, 0.6112], ["Ga", 0.9919, 0.9954, 0.6113], ["Ga", 0.1672, 0.3431, 0.6109], ["Ga", 0.335, 0.6806, 0.6116], ["Ga", 0.331, 0.1662, 0.6025], ["Ga", 0.4928, 0.491, 0.6117], ["Ga", 0.6574, 0.8256, 0.6102], ["Ga", 0.499, 0.0088, 0.6138], ["Ga", 0.6698, 0.3353, 0.611], ["Ga", 0.8233, 0.6598, 0.6117], ["Ga", 0.8329, 0.1661, 0.6113], ["N", 0.1654, 0.6713, 0.5965], ["N", 0.3293, 0.9983, 0.5963], ["N", 0.1623, 0.1682, 0.5982], ["N", 0.3341, 0.508, 0.5976], ["N", 0.5001, 0.8435, 0.597], ["N", 0.5005, 0.3301, 0.5954], ["N", 0.6584, 0.6593, 0.5965], ["N", 0.8282, 0.9969, 0.5972], ["N", 0.667, 0.1671, 0.5973], ["N", 0.8345, 0.5013, 0.5968], ["N", 0.992, 0.8306, 0.5972], ["N", 0.9979, 0.3353, 0.5972], ["Ga", 0.1663, 0.6667, 0.5544], ["Ga", 0.3334, 0.9974, 0.5536], ["Ga", 0.1639, 0.1668, 0.5537], ["Ga", 0.3342, 0.5021, 0.5548], ["Ga", 0.4999, 0.8349, 0.5547], ["Ga", 0.5025, 0.3351, 0.553], ["Ga", 0.6661, 0.6658, 0.5544], ["Ga", 0.8321, 0.9995, 0.5545], ["Ga", 0.6664, 0.1661, 0.5548], ["Ga", 0.8342, 0.5006, 0.5546], ["Ga", 0.9986, 0.8323, 0.5547], ["Ga", 0.999, 0.3339, 0.5547], ["N", 0.0, 0.5, 0.5402], ["N", 0.1667, 0.8333, 0.5402], ["N", 0.0, 0.0, 0.5402], ["N", 0.1667, 0.3333, 0.5402], ["N", 0.3333, 0.6667, 0.5402], ["N", 0.3333, 0.1667, 0.5402], ["N", 0.5, 0.5, 0.5402], ["N", 0.6667, 0.8333, 0.5402], ["N", 0.5, 0.0, 0.5402], ["N", 0.6667, 0.3333, 0.5402], ["N", 0.8333, 0.6667, 0.5402], ["N", 0.8333, 0.1667, 0.5402], ["Ga", 0.0, 0.5, 0.4976], ["Ga", 0.1667, 0.8333, 0.4976], ["Ga", 0.0, 0.0, 0.4976], ["Ga", 0.1667, 0.3333, 0.4976], ["Ga", 0.3333, 0.6667, 0.4976], ["Ga", 0.3333, 0.1667, 0.4976], ["Ga", 0.5, 0.5, 0.4976], ["Ga", 0.6667, 0.8333, 0.4976], ["Ga", 0.5, 0.0, 0.4976], ["Ga", 0.6667, 0.3333, 0.4976], ["Ga", 0.8333, 0.6667, 0.4976], ["Ga", 0.8333, 0.1667, 0.4976], ["N", 0.1667, 0.6667, 0.4837], ["N", 0.3333, 1.0, 0.4837], ["N", 0.1667, 0.1667, 0.4837], ["N", 0.3333, 0.5, 0.4837], ["N", 0.5, 0.8333, 0.4837], ["N", 0.5, 0.3333, 0.4837], ["N", 0.6667, 0.6667, 0.4837], ["N", 0.8333, 1.0, 0.4837], ["N", 0.6667, 0.1667, 0.4837], ["N", 0.8333, 0.5, 0.4837], ["N", 0.0, 0.8333, 0.4837], ["N", 1.0, 0.3333, 0.4837], ["Ga", 0.1667, 0.6667, 0.4411], ["Ga", 0.3333, 1.0, 0.4411], ["Ga", 0.1667, 0.1667, 0.4411], ["Ga", 0.3333, 0.5, 0.4411], ["Ga", 0.5, 0.8333, 0.4411], ["Ga", 0.5, 0.3333, 0.4411], ["Ga", 0.6667, 0.6667, 0.4411], ["Ga", 0.8333, 1.0, 0.4411], ["Ga", 0.6667, 0.1667, 0.4411], ["Ga", 0.8333, 0.5, 0.4411], ["Ga", 0.0, 0.8333, 0.4411], ["Ga", 1.0, 0.3333, 0.4411], ["N", 0.0, 0.5, 0.4272], ["N", 0.1667, 0.8333, 0.4272], ["N", 0.0, 0.0, 0.4272], ["N", 0.1667, 0.3333, 0.4272], ["N", 0.3333, 0.6667, 0.4272], ["N", 0.3333, 0.1667, 0.4272], ["N", 0.5, 0.5, 0.4272], ["N", 0.6667, 0.8333, 0.4272], ["N", 0.5, 0.0, 0.4272], ["N", 0.6667, 0.3333, 0.4272], ["N", 0.8333, 0.6667, 0.4272], ["N", 0.8333, 0.1667, 0.4272], ["Ga", 0.0, 0.5, 0.3846], ["Ga", 0.1667, 0.8333, 0.3846], ["Ga", 0.0, 0.0, 0.3846], ["Ga", 0.1667, 0.3333, 0.3846], ["Ga", 0.3333, 0.6667, 0.3846], ["Ga", 0.3333, 0.1667, 0.3846], ["Ga", 0.5, 0.5, 0.3846], ["Ga", 0.6667, 0.8333, 0.3846], ["Ga", 0.5, 0.0, 0.3846], ["Ga", 0.6667, 0.3333, 0.3846], ["Ga", 0.8333, 0.6667, 0.3846], ["Ga", 0.8333, 0.1667, 0.3846], ["N", 0.1667, 0.6667, 0.3706], ["N", 0.3333, 1.0, 0.3706], ["N", 0.1667, 0.1667, 0.3706], ["N", 0.3333, 0.5, 0.3706], ["N", 0.5, 0.8333, 0.3706], ["N", 0.5, 0.3333, 0.3706], ["N", 0.6667, 0.6667, 0.3706], ["N", 0.8333, 1.0, 0.3706], ["N", 0.6667, 0.1667, 0.3706], ["N", 0.8333, 0.5, 0.3706], ["N", 0.0, 0.8333, 0.3706], ["N", 1.0, 0.3333, 0.3706], ["H", 0.3333, 1.0, 0.3484], ["H", 0.1667, 0.1667, 0.3484], ["H", 0.3333, 0.5, 0.3484], ["H", 0.5, 0.8333, 0.3484], ["H", 0.6667, 0.6667, 0.3484], ["H", 0.6667, 0.1667, 0.3484], ["H", 0.8333, 0.5, 0.3484], ["H", 0.0, 0.8333, 0.3484], ["H", 1.0, 0.3333, 0.3484], ["Ga", 0.0087, 0.5014, 0.9977], ["Ga", 0.1712, 0.8429, 0.9986], ["Ga", 0.9935, 0.9943, 0.9966], ["Ga", 0.1656, 0.3214, 0.9977], ["Ga", 0.332, 0.6599, 0.9998], ["Ga", 0.3348, 0.1655, 0.0012], ["Ga", 0.498, 0.4965, 0.0069], ["Ga", 0.6674, 0.8326, 0.0071], ["Ga", 0.5009, 0.994, 0.0008], ["Ga", 0.6703, 0.334, 0.999], ["Ga", 0.8434, 0.6644, 0.9967], ["Ga", 0.8352, 0.1744, 0.0007], ["N", 0.1708, 0.6718, 0.0128], ["N", 0.339, 0.0012, 0.0148], ["N", 0.1618, 0.1563, 0.0136], ["N", 0.3295, 0.4918, 0.0146], ["N", 0.4985, 0.8265, 0.015], ["N", 0.5038, 0.3339, 0.0148], ["N", 0.6706, 0.6645, 0.012], ["N", 0.8327, 0.0016, 0.0134], ["N", 0.664, 0.1649, 0.0145], ["N", 0.8389, 0.4988, 0.0129], ["N", 0.9982, 0.8335, 0.0133], ["N", 0.0081, 0.3361, 0.0138], ["Ga", 0.1662, 0.6675, 0.0556], ["Ga", 0.3334, 0.9995, 0.0567], ["Ga", 0.1655, 0.1652, 0.0559], ["Ga", 0.3305, 0.4984, 0.0572], ["Ga", 0.498, 0.8327, 0.0576], ["Ga", 0.5007, 0.3312, 0.0574], ["Ga", 0.6691, 0.6661, 0.0575], ["Ga", 0.8363, 0.0029, 0.0569], ["Ga", 0.6662, 0.1667, 0.0565], ["Ga", 0.8348, 0.4998, 0.0555], ["Ga", 0.0004, 0.8341, 0.0556], ["Ga", 0.002, 0.335, 0.056], ["N", 0.0, 0.5, 0.0705], ["N", 0.1667, 0.8333, 0.0705], ["N", 0.0, 0.0, 0.0705], ["N", 0.1667, 0.3333, 0.0705], ["N", 0.3333, 0.6667, 0.0705], ["N", 0.3333, 0.1667, 0.0705], ["N", 0.5, 0.5, 0.0705], ["N", 0.6667, 0.8333, 0.0705], ["N", 0.5, 0.0, 0.0705], ["N", 0.6667, 0.3333, 0.0705], ["N", 0.8333, 0.6667, 0.0705], ["N", 0.8333, 0.1667, 0.0705], ["Ga", 0.0, 0.5, 0.1131], ["Ga", 0.1667, 0.8333, 0.1131], ["Ga", 0.0, 0.0, 0.1131], ["Ga", 0.1667, 0.3333, 0.1131], ["Ga", 0.3333, 0.6667, 0.1131], ["Ga", 0.3333, 0.1667, 0.1131], ["Ga", 0.5, 0.5, 0.1131], ["Ga", 0.6667, 0.8333, 0.1131], ["Ga", 0.5, 0.0, 0.1131], ["Ga", 0.6667, 0.3333, 0.1131], ["Ga", 0.8333, 0.6667, 0.1131], ["Ga", 0.8333, 0.1667, 0.1131], ["N", 0.1667, 0.6667, 0.127], ["N", 0.3333, 1.0, 0.127], ["N", 0.1667, 0.1667, 0.127], ["N", 0.3333, 0.5, 0.127], ["N", 0.5, 0.8333, 0.127], ["N", 0.5, 0.3333, 0.127], ["N", 0.6667, 0.6667, 0.127], ["N", 0.8333, 1.0, 0.127], ["N", 0.6667, 0.1667, 0.127], ["N", 0.8333, 0.5, 0.127], ["N", 0.0, 0.8333, 0.127], ["N", 1.0, 0.3333, 0.127], ["Ga", 0.1667, 0.6667, 0.1696], ["Ga", 0.3333, 1.0, 0.1696], ["Ga", 0.1667, 0.1667, 0.1696], ["Ga", 0.3333, 0.5, 0.1696], ["Ga", 0.5, 0.8333, 0.1696], ["Ga", 0.5, 0.3333, 0.1696], ["Ga", 0.6667, 0.6667, 0.1696], ["Ga", 0.8333, 1.0, 0.1696], ["Ga", 0.6667, 0.1667, 0.1696], ["Ga", 0.8333, 0.5, 0.1696], ["Ga", 0.0, 0.8333, 0.1696], ["Ga", 1.0, 0.3333, 0.1696], ["N", 0.0, 0.5, 0.1835], ["N", 0.1667, 0.8333, 0.1835], ["N", 0.0, 0.0, 0.1835], ["N", 0.1667, 0.3333, 0.1835], ["N", 0.3333, 0.6667, 0.1835], ["N", 0.3333, 0.1667, 0.1835], ["N", 0.5, 0.5, 0.1835], ["N", 0.6667, 0.8333, 0.1835], ["N", 0.5, 0.0, 0.1835], ["N", 0.6667, 0.3333, 0.1835], ["N", 0.8333, 0.6667, 0.1835], ["N", 0.8333, 0.1667, 0.1835], ["Ga", 0.0, 0.5, 0.2261], ["Ga", 0.1667, 0.8333, 0.2261], ["Ga", 0.0, 0.0, 0.2261], ["Ga", 0.1667, 0.3333, 0.2261], ["Ga", 0.3333, 0.6667, 0.2261], ["Ga", 0.3333, 0.1667, 0.2261], ["Ga", 0.5, 0.5, 0.2261], ["Ga", 0.6667, 0.8333, 0.2261], ["Ga", 0.5, 0.0, 0.2261], ["Ga", 0.6667, 0.3333, 0.2261], ["Ga", 0.8333, 0.6667, 0.2261], ["Ga", 0.8333, 0.1667, 0.2261], ["N", 0.1667, 0.6667, 0.2401], ["N", 0.3333, 1.0, 0.2401], ["N", 0.1667, 0.1667, 0.2401], ["N", 0.3333, 0.5, 0.2401], ["N", 0.5, 0.8333, 0.2401], ["N", 0.5, 0.3333, 0.2401], ["N", 0.6667, 0.6667, 0.2401], ["N", 0.8333, 1.0, 0.2401], ["N", 0.6667, 0.1667, 0.2401], ["N", 0.8333, 0.5, 0.2401], ["N", 0.0, 0.8333, 0.2401], ["N", 1.0, 0.3333, 0.2401], ["H", 0.3333, 1.0, 0.2623], ["H", 0.1667, 0.1667, 0.2623], ["H", 0.3333, 0.5, 0.2623], ["H", 0.5, 0.8333, 0.2623], ["H", 0.6667, 0.6667, 0.2623], ["H", 0.6667, 0.1667, 0.2623], ["H", 0.8333, 0.5, 0.2623], ["H", 0.0, 0.8333, 0.2623], ["H", 1.0, 0.3333, 0.2623], ["Dy", 0.1688, 0.5154, 0.8019], ["Dy", 0.3784, 0.4016, 0.7334], ["O", 0.9533, 0.4321, 0.7676], ["Dy", 0.7844, 0.528, 0.8619], ["O", 0.3321, 0.5359, 0.7712], ["Dy", 0.5873, 0.0837, 0.7413], ["O", 0.6263, 0.109, 0.8264], ["O", 0.837, 0.2086, 0.9626], ["O", 0.1738, 0.2364, 0.7486], ["Dy", 0.3152, 0.8822, 0.68], ["O", 0.2141, 0.213, 0.8881], ["O", 0.1896, 0.44, 0.8484], ["Dy", 0.1813, 0.0027, 0.8672], ["O", 0.9911, 0.301, 0.9082], ["O", 0.9834, 0.9662, 0.7726], ["O", 0.1527, 0.8593, 0.6504], ["O", 0.0372, 0.4225, 0.7087], ["O", 0.057, 0.8062, 0.8259], ["O", 0.902, 0.548, 0.9014], ["O", 0.4469, 0.9114, 0.7714], ["O", 0.3561, 0.1845, 0.962], ["Dy", 0.6049, 0.61, 0.6771], ["O", 0.3323, 0.7226, 0.6505], ["O", 0.5742, 0.3402, 0.8581], ["Dy", 0.2134, 0.0463, 0.7346], ["O", 0.1769, 0.2967, 0.9586], ["Dy", 0.0372, 0.2191, 0.8675], ["O", 0.921, 0.1006, 0.7103], ["O", 0.4996, 0.965, 0.961], ["O", 0.6973, 0.2703, 0.7104], ["Dy", 0.536, 0.5714, 0.8], ["Dy", 0.1753, 0.0936, 0.9347], ["Dy", 0.5012, 0.2468, 0.6796], ["O", 0.2636, 0.711, 0.712], ["Dy", 0.9044, 0.8797, 0.8152], ["O", 0.3515, 0.6342, 0.9616], ["Dy", 0.3167, 0.6556, 0.8663], ["O", 0.4801, 0.0455, 0.6525], ["O", 0.6463, 0.2565, 0.7756], ["Dy", 0.7981, 0.914, 0.7448], ["O", 0.3019, 0.0892, 0.7798], ["Dy", 0.4283, 0.7316, 0.742], ["O", 0.2379, 0.6854, 0.9092], ["Dy", 0.4915, 0.2344, 0.809], ["O", 0.0354, 0.2817, 0.7982], ["O", 0.3262, 0.7432, 0.8225], ["Dy", 0.5582, 0.8899, 0.8096], ["O", 0.0363, 0.5174, 0.9574], ["Dy", 0.854, 0.3418, 0.6745], ["O", 0.6025, 0.9148, 0.7176], ["Dy", 0.9893, 0.2682, 0.7454], ["O", 0.0605, 0.8866, 0.9064], ["Dy", 0.8425, 0.792, 0.9237], ["O", 0.4136, 0.5762, 0.7063], ["O", 0.616, 0.7728, 0.7743], ["O", 0.3726, 0.3439, 0.8199], ["O", 0.757, 0.6349, 0.8159], ["Dy", 0.5021, 0.1407, 0.9397], ["Dy", 0.1951, 0.4623, 0.9308], ["Dy", 0.2599, 0.8844, 0.8017], ["Dy", 0.9263, 0.6097, 0.7958], ["O", 0.3645, 0.0726, 0.9017], ["O", 0.6309, 0.7931, 0.6496], ["Dy", 0.8242, 0.0802, 0.9272], ["Dy", 0.0793, 0.7144, 0.9296], ["O", 0.6778, 0.169, 0.9091], ["Dy", 0.4041, 0.4125, 0.8668], ["O", 0.6833, 0.3374, 0.6505], ["O", 0.1792, 0.8879, 0.9603], ["O", 0.7473, 0.9231, 0.8307], ["Dy", 0.9632, 0.8115, 0.6759], ["O", 0.4988, 0.637, 0.8438], ["O", 0.405, 0.0609, 0.714], ["O", 0.3789, 0.5453, 0.9003], ["O", 0.7375, 0.6748, 0.8841], ["O", 0.8688, 0.6211, 0.7497], ["O", 0.8913, 0.4525, 0.8279], ["O", 0.5016, 0.8742, 0.8792], ["Dy", 0.8167, 0.2546, 0.8016], ["O", 0.5669, 0.4336, 0.7077], ["Dy", 0.0591, 0.6245, 0.7335], ["O", 0.5214, 0.4149, 0.7686], ["Dy", 0.7367, 0.9639, 0.6785], ["O", 0.1697, 0.3582, 0.6509], ["O", 0.8418, 0.1622, 0.6522], ["Dy", 0.5335, 0.0948, 0.8703], ["O", 0.9604, 0.9938, 0.9561], ["O", 0.784, 0.1005, 0.7639], ["O", 0.1429, 0.6912, 0.7767], ["O", 0.4745, 0.4343, 0.6496], ["Dy", 0.0889, 0.1811, 0.6776], ["Dy", 0.2242, 0.5451, 0.6777], ["O", 0.0224, 0.5183, 0.6522], ["Dy", 0.8431, 0.3743, 0.9307], ["O", 0.1047, 0.8424, 0.7125], ["Dy", 0.6926, 0.4215, 0.7428], ["O", 0.2766, 0.2054, 0.698], ["O", 0.6647, 0.3365, 0.9593], ["O", 0.8838, 0.0104, 0.8882], ["O", 0.0728, 0.0741, 0.8362], ["O", 0.8646, 0.6716, 0.9575], ["O", 0.9774, 0.9927, 0.6523], ["Dy", 0.1738, 0.193, 0.7962], ["O", 0.6728, 0.8469, 0.9263], ["Dy", 0.4556, 0.7953, 0.9295], ["Dy", 0.6713, 0.8212, 0.8723], ["O", 0.8015, 0.647, 0.6517], ["O", 0.3551, 0.0432, 0.8382], ["O", 0.7837, 0.8066, 0.7018]]}, "structure_after_r2scan": {"lattice_angstrom": [[9.567, 5.524, 0.0], [-9.567, 5.524, 0.0], [0.0, 0.0, 45.944]], "sites_fractional": [["Ga", 0.0046, 0.5071, 0.6123], ["Ga", 0.1623, 0.8342, 0.611], ["Ga", 0.9943, 0.997, 0.6117], ["Ga", 0.1674, 0.3421, 0.6113], ["Ga", 0.3358, 0.6803, 0.6116], ["Ga", 0.3331, 0.1668, 0.6033], ["Ga", 0.4949, 0.492, 0.6119], ["Ga", 0.659, 0.8255, 0.6105], ["Ga", 0.5, 0.0088, 0.6136], ["Ga", 0.672, 0.3354, 0.6112], ["Ga", 0.8254, 0.6604, 0.6118], ["Ga", 0.833, 0.1655, 0.6111], ["N", 0.1666, 0.6714, 0.5965], ["N", 0.3307, 0.9988, 0.5962], ["N", 0.1641, 0.1687, 0.5982], ["N", 0.3346, 0.5075, 0.5979], ["N", 0.5016, 0.8431, 0.5971], ["N", 0.5024, 0.3309, 0.5957], ["N", 0.6604, 0.6598, 0.5966], ["N", 0.8297, 0.9967, 0.5974], ["N", 0.6677, 0.1672, 0.5971], ["N", 0.8362, 0.5019, 0.5969], ["N", 0.9936, 0.8318, 0.5974], ["N", 0.9987, 0.3351, 0.5973], ["Ga", 0.1664, 0.6667, 0.5545], ["Ga", 0.3335, 0.9977, 0.5536], ["Ga", 0.1643, 0.1669, 0.554], ["Ga", 0.3342, 0.5021, 0.555], ["Ga", 0.5002, 0.835, 0.5548], ["Ga", 0.5027, 0.3351, 0.5534], ["Ga", 0.6663, 0.6658, 0.5545], ["Ga", 0.8323, 0.9994, 0.5547], ["Ga", 0.6665, 0.1663, 0.5549], ["Ga", 0.8345, 0.5007, 0.5547], ["Ga", 0.9986, 0.8324, 0.5548], ["Ga", 0.9992, 0.334, 0.5548], ["N", 0.0, 0.5, 0.5402], ["N", 0.1667, 0.8333, 0.5402], ["N", 0.0, 0.0, 0.5402], ["N", 0.1667, 0.3333, 0.5402], ["N", 0.3333, 0.6667, 0.5402], ["N", 0.3333, 0.1667, 0.5402], ["N", 0.5, 0.5, 0.5402], ["N", 0.6667, 0.8333, 0.5402], ["N", 0.5, 0.0, 0.5402], ["N", 0.6667, 0.3333, 0.5402], ["N", 0.8333, 0.6667, 0.5402], ["N", 0.8333, 0.1667, 0.5402], ["Ga", 0.0, 0.5, 0.4976], ["Ga", 0.1667, 0.8333, 0.4976], ["Ga", 0.0, 0.0, 0.4976], ["Ga", 0.1667, 0.3333, 0.4976], ["Ga", 0.3333, 0.6667, 0.4976], ["Ga", 0.3333, 0.1667, 0.4976], ["Ga", 0.5, 0.5, 0.4976], ["Ga", 0.6667, 0.8333, 0.4976], ["Ga", 0.5, 0.0, 0.4976], ["Ga", 0.6667, 0.3333, 0.4976], ["Ga", 0.8333, 0.6667, 0.4976], ["Ga", 0.8333, 0.1667, 0.4976], ["N", 0.1667, 0.6667, 0.4837], ["N", 0.3333, 1.0, 0.4837], ["N", 0.1667, 0.1667, 0.4837], ["N", 0.3333, 0.5, 0.4837], ["N", 0.5, 0.8333, 0.4837], ["N", 0.5, 0.3333, 0.4837], ["N", 0.6667, 0.6667, 0.4837], ["N", 0.8333, 1.0, 0.4837], ["N", 0.6667, 0.1667, 0.4837], ["N", 0.8333, 0.5, 0.4837], ["N", 0.0, 0.8333, 0.4837], ["N", 1.0, 0.3333, 0.4837], ["Ga", 0.1667, 0.6667, 0.4411], ["Ga", 0.3333, 1.0, 0.4411], ["Ga", 0.1667, 0.1667, 0.4411], ["Ga", 0.3333, 0.5, 0.4411], ["Ga", 0.5, 0.8333, 0.4411], ["Ga", 0.5, 0.3333, 0.4411], ["Ga", 0.6667, 0.6667, 0.4411], ["Ga", 0.8333, 1.0, 0.4411], ["Ga", 0.6667, 0.1667, 0.4411], ["Ga", 0.8333, 0.5, 0.4411], ["Ga", 0.0, 0.8333, 0.4411], ["Ga", 1.0, 0.3333, 0.4411], ["N", 0.0, 0.5, 0.4272], ["N", 0.1667, 0.8333, 0.4272], ["N", 0.0, 0.0, 0.4272], ["N", 0.1667, 0.3333, 0.4272], ["N", 0.3333, 0.6667, 0.4272], ["N", 0.3333, 0.1667, 0.4272], ["N", 0.5, 0.5, 0.4272], ["N", 0.6667, 0.8333, 0.4272], ["N", 0.5, 0.0, 0.4272], ["N", 0.6667, 0.3333, 0.4272], ["N", 0.8333, 0.6667, 0.4272], ["N", 0.8333, 0.1667, 0.4272], ["Ga", 0.0, 0.5, 0.3846], ["Ga", 0.1667, 0.8333, 0.3846], ["Ga", 0.0, 0.0, 0.3846], ["Ga", 0.1667, 0.3333, 0.3846], ["Ga", 0.3333, 0.6667, 0.3846], ["Ga", 0.3333, 0.1667, 0.3846], ["Ga", 0.5, 0.5, 0.3846], ["Ga", 0.6667, 0.8333, 0.3846], ["Ga", 0.5, 0.0, 0.3846], ["Ga", 0.6667, 0.3333, 0.3846], ["Ga", 0.8333, 0.6667, 0.3846], ["Ga", 0.8333, 0.1667, 0.3846], ["N", 0.1667, 0.6667, 0.3706], ["N", 0.3333, 1.0, 0.3706], ["N", 0.1667, 0.1667, 0.3706], ["N", 0.3333, 0.5, 0.3706], ["N", 0.5, 0.8333, 0.3706], ["N", 0.5, 0.3333, 0.3706], ["N", 0.6667, 0.6667, 0.3706], ["N", 0.8333, 1.0, 0.3706], ["N", 0.6667, 0.1667, 0.3706], ["N", 0.8333, 0.5, 0.3706], ["N", 0.0, 0.8333, 0.3706], ["N", 1.0, 0.3333, 0.3706], ["H", 0.3333, 1.0, 0.3484], ["H", 0.1667, 0.1667, 0.3484], ["H", 0.3333, 0.5, 0.3484], ["H", 0.5, 0.8333, 0.3484], ["H", 0.6667, 0.6667, 0.3484], ["H", 0.6667, 0.1667, 0.3484], ["H", 0.8333, 0.5, 0.3484], ["H", 0.0, 0.8333, 0.3484], ["H", 1.0, 0.3333, 0.3484], ["Ga", 0.0092, 0.5018, 0.9973], ["Ga", 0.1726, 0.8434, 0.9982], ["Ga", 0.9943, 0.9955, 0.9965], ["Ga", 0.1665, 0.3225, 0.9975], ["Ga", 0.3323, 0.6601, 0.9996], ["Ga", 0.3355, 0.1661, 0.0008], ["Ga", 0.4988, 0.4974, 0.0062], ["Ga", 0.6679, 0.8334, 0.0065], ["Ga", 0.5023, 0.9947, 0.0005], ["Ga", 0.6709, 0.3346, 0.9985], ["Ga", 0.8452, 0.6658, 0.9964], ["Ga", 0.8359, 0.1755, 0.0005], ["N", 0.1712, 0.6719, 0.0127], ["N", 0.3403, 0.0022, 0.0146], ["N", 0.163, 0.1575, 0.0134], ["N", 0.3306, 0.4927, 0.0145], ["N", 0.4989, 0.8269, 0.0148], ["N", 0.5045, 0.3347, 0.0145], ["N", 0.6718, 0.6655, 0.012], ["N", 0.8335, 0.0025, 0.0134], ["N", 0.6648, 0.1659, 0.0144], ["N", 0.8396, 0.4994, 0.0126], ["N", 1.0, 0.8348, 0.0131], ["N", 0.0091, 0.3373, 0.0137], ["Ga", 0.1662, 0.6675, 0.0554], ["Ga", 0.3336, 0.9996, 0.0564], ["Ga", 0.1655, 0.1653, 0.0557], ["Ga", 0.3306, 0.4984, 0.0569], ["Ga", 0.498, 0.8328, 0.0574], ["Ga", 0.5007, 0.3314, 0.0571], ["Ga", 0.6693, 0.6662, 0.0572], ["Ga", 0.8363, 0.0029, 0.0567], ["Ga", 0.6661, 0.1668, 0.0563], ["Ga", 0.8349, 0.4999, 0.0552], ["Ga", 0.0006, 0.8343, 0.0553], ["Ga", 0.0023, 0.3353, 0.0558], ["N", 0.0, 0.5, 0.0705], ["N", 0.1667, 0.8333, 0.0705], ["N", 0.0, 0.0, 0.0705], ["N", 0.1667, 0.3333, 0.0705], ["N", 0.3333, 0.6667, 0.0705], ["N", 0.3333, 0.1667, 0.0705], ["N", 0.5, 0.5, 0.0705], ["N", 0.6667, 0.8333, 0.0705], ["N", 0.5, 0.0, 0.0705], ["N", 0.6667, 0.3333, 0.0705], ["N", 0.8333, 0.6667, 0.0705], ["N", 0.8333, 0.1667, 0.0705], ["Ga", 0.0, 0.5, 0.1131], ["Ga", 0.1667, 0.8333, 0.1131], ["Ga", 0.0, 0.0, 0.1131], ["Ga", 0.1667, 0.3333, 0.1131], ["Ga", 0.3333, 0.6667, 0.1131], ["Ga", 0.3333, 0.1667, 0.1131], ["Ga", 0.5, 0.5, 0.1131], ["Ga", 0.6667, 0.8333, 0.1131], ["Ga", 0.5, 0.0, 0.1131], ["Ga", 0.6667, 0.3333, 0.1131], ["Ga", 0.8333, 0.6667, 0.1131], ["Ga", 0.8333, 0.1667, 0.1131], ["N", 0.1667, 0.6667, 0.127], ["N", 0.3333, 1.0, 0.127], ["N", 0.1667, 0.1667, 0.127], ["N", 0.3333, 0.5, 0.127], ["N", 0.5, 0.8333, 0.127], ["N", 0.5, 0.3333, 0.127], ["N", 0.6667, 0.6667, 0.127], ["N", 0.8333, 1.0, 0.127], ["N", 0.6667, 0.1667, 0.127], ["N", 0.8333, 0.5, 0.127], ["N", 0.0, 0.8333, 0.127], ["N", 1.0, 0.3333, 0.127], ["Ga", 0.1667, 0.6667, 0.1696], ["Ga", 0.3333, 1.0, 0.1696], ["Ga", 0.1667, 0.1667, 0.1696], ["Ga", 0.3333, 0.5, 0.1696], ["Ga", 0.5, 0.8333, 0.1696], ["Ga", 0.5, 0.3333, 0.1696], ["Ga", 0.6667, 0.6667, 0.1696], ["Ga", 0.8333, 1.0, 0.1696], ["Ga", 0.6667, 0.1667, 0.1696], ["Ga", 0.8333, 0.5, 0.1696], ["Ga", 0.0, 0.8333, 0.1696], ["Ga", 1.0, 0.3333, 0.1696], ["N", 0.0, 0.5, 0.1835], ["N", 0.1667, 0.8333, 0.1835], ["N", 0.0, 0.0, 0.1835], ["N", 0.1667, 0.3333, 0.1835], ["N", 0.3333, 0.6667, 0.1835], ["N", 0.3333, 0.1667, 0.1835], ["N", 0.5, 0.5, 0.1835], ["N", 0.6667, 0.8333, 0.1835], ["N", 0.5, 0.0, 0.1835], ["N", 0.6667, 0.3333, 0.1835], ["N", 0.8333, 0.6667, 0.1835], ["N", 0.8333, 0.1667, 0.1835], ["Ga", 0.0, 0.5, 0.2261], ["Ga", 0.1667, 0.8333, 0.2261], ["Ga", 0.0, 0.0, 0.2261], ["Ga", 0.1667, 0.3333, 0.2261], ["Ga", 0.3333, 0.6667, 0.2261], ["Ga", 0.3333, 0.1667, 0.2261], ["Ga", 0.5, 0.5, 0.2261], ["Ga", 0.6667, 0.8333, 0.2261], ["Ga", 0.5, 0.0, 0.2261], ["Ga", 0.6667, 0.3333, 0.2261], ["Ga", 0.8333, 0.6667, 0.2261], ["Ga", 0.8333, 0.1667, 0.2261], ["N", 0.1667, 0.6667, 0.2401], ["N", 0.3333, 1.0, 0.2401], ["N", 0.1667, 0.1667, 0.2401], ["N", 0.3333, 0.5, 0.2401], ["N", 0.5, 0.8333, 0.2401], ["N", 0.5, 0.3333, 0.2401], ["N", 0.6667, 0.6667, 0.2401], ["N", 0.8333, 1.0, 0.2401], ["N", 0.6667, 0.1667, 0.2401], ["N", 0.8333, 0.5, 0.2401], ["N", 0.0, 0.8333, 0.2401], ["N", 1.0, 0.3333, 0.2401], ["H", 0.3333, 1.0, 0.2623], ["H", 0.1667, 0.1667, 0.2623], ["H", 0.3333, 0.5, 0.2623], ["H", 0.5, 0.8333, 0.2623], ["H", 0.6667, 0.6667, 0.2623], ["H", 0.6667, 0.1667, 0.2623], ["H", 0.8333, 0.5, 0.2623], ["H", 0.0, 0.8333, 0.2623], ["H", 1.0, 0.3333, 0.2623], ["Dy", 0.1885, 0.5188, 0.8025], ["Dy", 0.3886, 0.4028, 0.734], ["O", 0.9275, 0.4245, 0.7644], ["Dy", 0.7825, 0.5261, 0.8611], ["O", 0.345, 0.5377, 0.7709], ["Dy", 0.5915, 0.0821, 0.7414], ["O", 0.6262, 0.107, 0.826], ["O", 0.8394, 0.2109, 0.9627], ["O", 0.1775, 0.2358, 0.7468], ["Dy", 0.3168, 0.8809, 0.6799], ["O", 0.2125, 0.213, 0.8882], ["O", 0.1958, 0.4381, 0.8489], ["Dy", 0.1845, 0.0064, 0.8672], ["O", 0.9899, 0.2992, 0.9083], ["O", 0.9852, 0.9724, 0.774], ["O", 0.1559, 0.8595, 0.6502], ["O", 0.0452, 0.4248, 0.7087], ["O", 0.0609, 0.8043, 0.8245], ["O", 0.9003, 0.548, 0.9012], ["O", 0.4491, 0.9087, 0.771], ["O", 0.3545, 0.1826, 0.9617], ["Dy", 0.6115, 0.6106, 0.678], ["O", 0.3348, 0.7221, 0.6505], ["O", 0.5713, 0.3421, 0.8567], ["Dy", 0.225, 0.0484, 0.7339], ["O", 0.1787, 0.2995, 0.9585], ["Dy", 0.0366, 0.2165, 0.8681], ["O", 0.9225, 0.1026, 0.7103], ["O", 0.5061, 0.9666, 0.9608], ["O", 0.7022, 0.2681, 0.7102], ["Dy", 0.5453, 0.5735, 0.7999], ["Dy", 0.1741, 0.0968, 0.9342], ["Dy", 0.5121, 0.2465, 0.6806], ["O", 0.2683, 0.7102, 0.7119], ["Dy", 0.906, 0.8777, 0.8157], ["O", 0.351, 0.6337, 0.9614], ["Dy", 0.3179, 0.6572, 0.8667], ["O", 0.4817, 0.046, 0.6523], ["O", 0.642, 0.2486, 0.7754], ["Dy", 0.8026, 0.914, 0.7451], ["O", 0.3041, 0.0886, 0.7794], ["Dy", 0.433, 0.7318, 0.7418], ["O", 0.2373, 0.6853, 0.9091], ["Dy", 0.4905, 0.2342, 0.8088], ["O", 0.042, 0.2916, 0.7952], ["O", 0.3329, 0.7449, 0.8225], ["Dy", 0.562, 0.8897, 0.8094], ["O", 0.0363, 0.5174, 0.957], ["Dy", 0.8609, 0.3392, 0.6746], ["O", 0.6077, 0.913, 0.7178], ["Dy", 0.9902, 0.269, 0.745], ["O", 0.0631, 0.8889, 0.9062], ["Dy", 0.8441, 0.7928, 0.9227], ["O", 0.4197, 0.5751, 0.7064], ["O", 0.6226, 0.7743, 0.7746], ["O", 0.3693, 0.3443, 0.8184], ["O", 0.762, 0.6341, 0.8161], ["Dy", 0.5001, 0.1383, 0.9393], ["Dy", 0.1951, 0.4636, 0.9304], ["Dy", 0.2637, 0.8826, 0.8013], ["Dy", 0.9313, 0.6088, 0.7958], ["O", 0.3664, 0.0755, 0.9008], ["O", 0.6364, 0.7931, 0.6498], ["Dy", 0.821, 0.0787, 0.9273], ["Dy", 0.078, 0.7139, 0.9291], ["O", 0.6776, 0.167, 0.909], ["Dy", 0.4002, 0.4138, 0.8653], ["O", 0.6913, 0.3382, 0.6506], ["O", 0.1848, 0.8864, 0.9599], ["O", 0.7506, 0.924, 0.8311], ["Dy", 0.9685, 0.8147, 0.676], ["O", 0.4994, 0.6368, 0.8436], ["O", 0.4119, 0.0595, 0.7137], ["O", 0.3803, 0.5491, 0.9001], ["O", 0.7435, 0.6794, 0.8827], ["O", 0.8769, 0.632, 0.7498], ["O", 0.8872, 0.4482, 0.8274], ["O", 0.5012, 0.8744, 0.8795], ["Dy", 0.8166, 0.2546, 0.8008], ["O", 0.5775, 0.4351, 0.7085], ["Dy", 0.0621, 0.6238, 0.7335], ["O", 0.5333, 0.4171, 0.769], ["Dy", 0.7419, 0.9643, 0.6789], ["O", 0.1692, 0.3539, 0.6513], ["O", 0.84, 0.1591, 0.6517], ["Dy", 0.5342, 0.0933, 0.8698], ["O", 0.9619, 0.9952, 0.956], ["O", 0.7867, 0.0987, 0.7638], ["O", 0.1482, 0.6794, 0.777], ["O", 0.4805, 0.4389, 0.6498], ["Dy", 0.0974, 0.1825, 0.6794], ["Dy", 0.2312, 0.5446, 0.678], ["O", 0.027, 0.5173, 0.6522], ["Dy", 0.8427, 0.3734, 0.9304], ["O", 0.1141, 0.8448, 0.7121], ["Dy", 0.7064, 0.4221, 0.7438], ["O", 0.2887, 0.2062, 0.6975], ["O", 0.6634, 0.3344, 0.9589], ["O", 0.8854, 0.0092, 0.8887], ["O", 0.0734, 0.0747, 0.8362], ["O", 0.8669, 0.6733, 0.9572], ["O", 0.9853, 0.9981, 0.6529], ["Dy", 0.1695, 0.1878, 0.795], ["O", 0.6724, 0.8444, 0.926], ["Dy", 0.4555, 0.7949, 0.9293], ["Dy", 0.6716, 0.8221, 0.8723], ["O", 0.8074, 0.6501, 0.6518], ["O", 0.3553, 0.0409, 0.8378], ["O", 0.7913, 0.8107, 0.7016]]}, "definitions": "The barrier for holes is the channel's valence edge less the insulator's, and that for electrons is the insulator's conduction edge less the channel's. By our own rule, the glass's valence edge passes over one filled level for every 20 anions, which in oxides usually puts it 0.2 to 0.7 eV under the highest, and with nitrogen can put it further. Its conduction edge passes over up to as many empty levels that are spread over fewer than ten atoms.", "run_times": ["r²SCAN and HSE06 on the channel's crystal in our DFT code (4 atoms): 11 s on 16 vCPUs (Intel Xeon).", "melt, quench and vibrations of the glass with PET-MAD, 6 runs (95 atoms): 777 to 1,627 s each on 4 vCPUs (Intel Xeon).", "r²SCAN relaxation of the glass in our DFT code, 6 runs (95 atoms): 201 to 545 s each on 16 vCPUs (AMD EPYC, Intel Xeon).", "levels of the glass in our DFT code, once with HSE06 and twice with dielectric-dependent PBE0, 6 runs (95 atoms): 200 to 329 s each on 16 vCPUs (AMD EPYC).", "melt and quench of the insulator on the channel with PET-MAD, 10 runs (277 atoms): 1,134 to 7,802 s each on 16 vCPUs (AMD EPYC).", "r²SCAN relaxation of the stack in our DFT code, 10 runs (367 atoms): 356 to 1,634 s each on 16 vCPUs (AMD EPYC, Intel Xeon)."]}